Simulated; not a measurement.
{"formula": "Cr2NiRu", "space_group": "I4/mmm", "property": "magnetic ordering temperature, exchange couplings and magnons", "method": {"name": "r²SCAN linear response, with a classical Monte Carlo", "program": "The DFT code and UppASD 6.0.2"}, "notes": ["The spins are turned slightly, with all the electrons free to relax, and the energy is mapped on E = −Σ J e·e over pairs of unit vectors, so a positive J favours parallel spins.", "The Curie–Weiss temperature is much rougher than an ordering temperature, and can have the wrong sign where couplings compete.", "A coupling's neighbours are the number of such pairs that an atom of its first site has, on average.", "The remaining notes are on the crystal's structure and ground state.", "r²SCAN puts the magnetic metals Cr, Fe and Co too low in energy beside many of their compounds, so one that has been made can seem unstable, most of all where that element is among its competing phases.", "r²SCAN can give a metal moments that are too large, or that the real one lacks, and can choose the wrong order.", "r²SCAN's large moments on Cr made several metals' volumes over 5% too large in our tests."], "caution": "Some of these results are doubtful; see the notes after them.", "structure": {"cell": {"a": 3.716, "c": 7.218}, "sites": [["Cr", "4d", 0, 0.5, 0.25], ["Ni", "2a", 0, 0, 0], ["Ru", "2b", 0, 0, 0.5]], "relaxed_in": "r²SCAN", "starting_structure": "a calculated one from the Alexandria database"}, "values": {"neel_temperature_K": 987, "mean_field_temperature_K": 1370, "curie_weiss_temperature_K": -1180, "model_keeps_the_order": true, "magnon_bandwidth_meV": 449, "fastest_magnon_speed_km_per_s": 110, "mean_spins_with_what_they_induce_μB": {"Cr": 2.03}, "chief_couplings": [{"pair": "Cr–Cr", "distance_Å": 2.63, "neighbours": 4, "spins": "opposed", "J_meV": -72.9}, {"pair": "Cr–Cr", "distance_Å": 3.61, "neighbours": 2, "spins": "parallel", "J_meV": -3.4}, {"pair": "Cr–Cr", "distance_Å": 3.72, "neighbours": 4, "spins": "parallel", "J_meV": -20.9}, {"pair": "Cr–Cr", "distance_Å": 4.46, "neighbours": 8, "spins": "opposed", "J_meV": -7.0}, {"pair": "Cr–Cr", "distance_Å": 5.18, "neighbours": 4, "spins": "parallel", "J_meV": 20.6}, {"pair": "Cr–Cr", "distance_Å": 5.18, "neighbours": 4, "spins": "parallel", "J_meV": 3.3}, {"pair": "Cr–Cr", "distance_Å": 5.26, "neighbours": 4, "spins": "parallel", "J_meV": 6.6}]}, "ground_state": {"method": "r²SCAN", "program": "dft", "energy_above_hull_meV_per_atom": 83, "magnetic_order": "antiferromagnetic"}, "notes_on_the_results": {"notes": ["With all its spins parallel, the crystal lies 158 meV per spin above this order in r²SCAN, which is far less than in the model. So its spins don't follow the model, and none of these values can be relied on.", "In this calculation it is a metal.", "All of one atom's couplings add up to: Cr +353 meV. In such a sum each counts as positive where it favours this order. The model fades them out between 12 and 24 Å, and each sum is of the faded ones, though the chief couplings are given whole. In the model, parallel spins lie 329 meV per spin above this order, with the structure held.", "In the model this order is stable against every small turn, so no spiral, canting or other order lies lower.", "Couplings that oppose this order cancel 38% of those that favour it. The Monte Carlo's figure is sensitive to errors in that share.", "The magnons are from linear spin-wave theory without anisotropy. The long waves' speed in the slowest direction couldn't be settled. The higher magnons would be broadened by the electrons' spin flips.", "The response is on a k-mesh of 1,183 points, with a smearing of 0.1 eV.", "A metal's distant couplings converge slowly. In our test on 142 metals of up to 16 atoms, by the force theorem, a k-mesh 1.5 times as fine, with the couplings faded out by 36 Å, changed the mean-field temperature by a median 1%. It changed those stiffnesses and magnon speeds that we would give as values by a median 3%, and one in ten by over 14%, and it reversed the order's stability against small turns in 9 of the metals."]}, "run_times": {"this_property": ["r²SCAN single point (8 atoms, 150 k-points, spin-polarised, light settings): 10 s on 4 vCPUs (Intel Xeon).", "r²SCAN single point with exchange couplings (8 atoms, 1,183 k-points, spin-polarised): 15 min on 8 vCPUs (Intel Xeon).", "UppASD, classical Heisenberg Monte Carlo temperature scan with the model's ground state and spin waves (4 spins and 4,688 couplings per cell, supercells of some thousands of spins): 7.7 min on 4 vCPUs (AMD EPYC).", "Together these used 2.6 vCPU-hours."]}}